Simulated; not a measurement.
{"material": "amorphous Al₅₆Si₃₄Y₁₀ oxide", "nominal_atomic_percent": {"Al": 20.97, "O": 62.55, "Si": 12.73, "Y": 3.75}, "how_its_cells_were_made": "The learned potential PET-MAD-S 1.6 cooled 6 melts of about 102 atoms (starting temperature 3800 to 4200 K) at 83 to 92 K/ps, with its pressure corrected to DFT's, to 45% of their starting temperature, and then to 300 K in a few ps. VASP, in r²SCAN+rVV10 without spin, then relaxed each glass's atoms and volume at 0 K. Springs kept the hot anions from pairing. So fast a quench leaves more disorder than a real glass has, and the composition may really crystallise or unmix.", "cell": "Number 4 of 6. One cell's values scatter about the glass's.", "atoms_in_the_cell": {"Al": 22, "O": 65, "Si": 13, "Y": 4}, "structure": {"method": "A learned potential's quench, last relaxed in r²SCAN+rVV10 by our DFT code.", "cubic_cell_side_angstrom": 10.908, "positions_angstrom": {"Al": [[5.16, 5.83, 6.34], [3.73, 4.87, 8.75], [3.84, 2.9, 3.02], [5.39, 2.41, 7.76], [6.63, 2.96, 4.91], [0.99, 2.42, 9.78], [7.01, 8.69, 5.78], [10.18, 4.1, 0.22], [2.84, 0.09, 2.7], [2.31, 6.54, 4.92], [9.41, 1.55, 0.67], [5.39, 9.99, 3.6], [9.15, 6.43, 9.28], [2.38, 9.57, 10.73], [9.33, 3.08, 3.23], [10.52, 4.79, 5.14], [4.01, 1.1, 5.4], [0.68, 5.37, 2.41], [6.58, 4.53, 2.67], [6.96, 3.34, 10.64], [9.23, 1.79, 5.94], [3.93, 6.94, 10.86]], "O": [[0.08, 3.94, 9.31], [9.23, 0.53, 7.19], [7.81, 9.12, 7.28], [9.16, 10.84, 0.21], [8.96, 7.42, 2.34], [8.59, 3.2, 6.93], [3.96, 3.41, 7.81], [6.42, 10.09, 4.94], [3.93, 1.35, 1.97], [3.91, 10.78, 4.12], [0.6, 7.11, 2.43], [1.16, 5.22, 4.2], [3.62, 5.19, 10.49], [3.13, 2.41, 4.54], [9.88, 9.56, 8.96], [8.09, 7.68, 9.81], [8.02, 5.64, 8.09], [1.11, 4.94, 0.7], [5.44, 1.99, 6.0], [5.11, 8.59, 2.69], [10.17, 3.08, 4.8], [6.42, 4.42, 6.24], [3.49, 6.79, 1.62], [10.17, 4.27, 2.2], [3.05, 4.0, 1.99], [2.86, 8.07, 10.16], [2.14, 5.12, 8.16], [4.98, 10.61, 0.11], [3.09, 10.78, 9.38], [10.3, 8.47, 0.47], [1.17, 1.44, 8.37], [1.42, 7.38, 6.15], [9.32, 5.93, 4.62], [10.22, 9.0, 6.49], [10.08, 0.46, 4.74], [6.04, 2.1, 0.53], [0.04, 2.32, 0.32], [5.18, 9.42, 8.55], [1.25, 0.59, 3.03], [1.6, 9.72, 7.54], [5.41, 1.11, 8.83], [8.11, 8.3, 4.49], [6.01, 7.33, 6.17], [2.96, 7.79, 3.95], [7.79, 1.61, 4.9], [8.63, 2.96, 10.85], [3.59, 5.44, 5.58], [5.4, 3.49, 3.53], [6.98, 6.2, 3.14], [6.62, 4.65, 0.92], [3.11, 0.86, 6.84], [0.32, 4.52, 6.7], [4.9, 5.94, 8.08], [6.62, 3.47, 8.75], [9.06, 1.59, 2.38], [7.78, 3.76, 3.66], [9.2, 5.54, 10.79], [10.35, 9.55, 2.95], [2.53, 2.96, 10.41], [6.22, 0.17, 2.42], [2.83, 9.49, 1.73], [0.87, 10.4, 10.64], [1.26, 9.74, 4.95], [10.69, 6.47, 8.52], [5.6, 7.18, 10.6]], "Si": [[10.26, 9.85, 10.49], [4.79, 10.68, 9.37], [8.33, 6.87, 3.79], [0.91, 8.89, 6.31], [3.58, 8.08, 2.52], [0.53, 5.11, 8.23], [7.55, 4.23, 7.52], [10.4, 8.16, 2.04], [2.57, 4.23, 0.47], [9.26, 9.87, 7.49], [2.18, 0.24, 8.0], [5.37, 0.85, 1.19], [0.32, 10.58, 3.96]], "Y": [[7.42, 6.75, 0.73], [8.24, 10.83, 3.63], [2.41, 3.63, 6.28], [6.33, 7.67, 8.56]]}}, "density": {"method": "The volume that VASP's r²SCAN+rVV10 gave after the learned potential's quench.", "known_error": "It was 4% from the measured density (root mean square) in 45 oxide glasses and dense films.", "g_per_cm3": 3.01}, "thermal_conductivity": {"method": "Calculated by the harmonic theory of Allen and Feldman, in r²SCAN+rVV10 without spin, by our plane-wave PAW DFT code. That relaxed the cell's atoms again at its volume, to 0.003 eV/Å, and found its force constants by perturbation theory, at 500 eV and Γ. They were interpolated to 4×4×4 wavevectors, with the long-ranged forces of the Born charges. A mode's diffusivity sums its couplings to the others by the heat flux, and we gave that sum's delta function a Gaussian's standard deviation of 1.4 meV, which is four spacings of the lower half of the modes. The modes have Bose–Einstein statistics, and the structure is frozen at every temperature. Anharmonicity, the long free paths of sound waves, any electrons' heat and a film's interfaces are left out.", "known_error": "It usually reads low, and it failed its check on films. For about 55 bulk oxide glasses at room temperature, it gave a median 0.8 of the measured value, and 0.65 to 1.1 for eight in ten. About a quarter of those were measured as diffusivities, which we multiplied by our own heat capacities. For 19 oxide and nitride films the median was 0.8 too, but that range was 0.5 to 1.6, and it predicted the changes between one laboratory's films no better than assuming none. In–Zn and In–Ga–Zn oxides read 0.45 to 0.75, and no oxide of Hf or Zr could be checked. Other temperatures are nearly unchecked, and the cold values can be much lower still, as Si₃N₄'s was at 100 K.", "at_300_k_w_per_m_k": 0.952, "along_x_y_and_z_at_300_k_w_per_m_k": [0.882, 0.858, 1.12], "by_temperature_w_per_m_k": {"100 K": 0.432, "150 K": 0.629, "200 K": 0.771, "250 K": 0.875, "300 K": 0.952, "400 K": 1.05, "500 K": 1.11, "600 K": 1.15}}, "dielectric_response": {"method": "Perturbation theory in r²SCAN+rVV10 by our DFT code, on a shifted 2×2×2 mesh, with the ions' part from the harmonic modes at Γ. One soft mode can dominate that part in a cell.", "known_error": "These weren't themselves checked against measurements. In 356 oxide cells both constants were a median 2% above those of a method in VASP, whose static constant erred by about 25% against measured oxides. That one was 1.6 to 1.8 times too high for five of nine films with much La or Zr, and only 0.4 to 0.6 of the four highest measured constants, those of Nb₂O₅, SrTa₂O₆, LaLuO₃ and a bismuth borate.", "electronic_dielectric_constant": 2.65, "static_dielectric_constant": 6.76, "mean_born_charges_e": {"Al": 2.7, "O": -1.77, "Si": 3.2, "Y": 3.5}}, "run_times": ["r²SCAN+rVV10 relaxation, perturbation theory with a field and Allen–Feldman sums in our DFT code (104 atoms): 423 s on 16 vCPUs (AMD EPYC)."]}